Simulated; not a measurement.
{"formula": "NbS2Cl2", "space_group": "C2/m", "property": "surface energy and band edges", "of": {"face": "(0 1 0)", "termination": "2 Cl, with Nb at 0.87 Å beneath it as cut"}, "method": {"name": "r²SCAN+rVV10 on a slab, with HSE06 for the band edges that are marked so", "program": "dft", "known_error": "In our tests on ten faces, ionisation energies were on average 0.4 eV off in HSE06 and 0.8 in r²SCAN, and up to 1.1 and 1.7 too low (MgO), and seven faces' affinities 0.3 and 0.4 eV off on average, and up to 0.9 and 1.2; the surface energy is untested."}, "notes": ["Layers, chains or molecules can stay where the learned potential left them, with forces under the limit, so the outer atoms' moves are unsure.", "The cut breaks 10.3 Nb–Cl (2.60 Å) bonds per nm², for the two new faces together.", "The slab is bare and stoichiometric. A learned potential (PET-OMat) chose its cut and starting positions, from which r²SCAN+rVV10 relaxed it, with its middle held. A reconstruction may have been missed.", "The remaining notes are on the crystal's structure and ground state.", "The gap in r²SCAN+rVV10 is typically 20 to 30% too narrow, by our tests."], "structure": {"cell": {"a": 6.258, "b": 11.107, "c": 6.666, "beta": 110.84}, "sites": [["Nb", "4g", 0, 0.129, 0], ["S", "4i", 0.1513, 0, 0.326], ["S", "4i", 0.3448, 0, 0.1413], ["Cl", "8j", 0.2235, 0.2075, 0.769]], "relaxed_in": "r²SCAN+rVV10", "starting_structure": "a measured one from the Crystallography Open Database", "slab": {"atoms": 40, "thickness_A": 22.2, "surface_cell": {"a": 6.26, "b": 6.67, "gamma": 69.2}}}, "values": {"surface_energy_J_per_m2": 0.42, "ionisation_energy_eV": 6.46, "electron_affinity_eV": 4.82, "ionisation_energy_hse06_eV": 6.9, "electron_affinity_hse06_eV": 4.5, "gap_at_face_eV": 1.64, "tensile_surface_stress_averaged_over_directions_N_per_m": 0.1, "outer_atoms_move_out_from_slab_middle_A": {"Cl": 0.51}}, "ground_state": {"method": "r²SCAN+rVV10", "program": "dft", "energy_above_hull_meV_per_atom": 0, "magnetic_order": "none"}, "run_times": {"this_property": ["The learned potential PET-OMat, first guess at the structure, which DFT may not use (10 atoms): 9 s on 4 vCPUs (AMD EPYC).", "The learned potential PET-OMat, screening and relaxations of candidate slabs, 3 runs (at most 128 atoms): from 36 s (1 face) to 3.6 min (14 faces) on 16 vCPUs (AMD EPYC), summing to 5.0 min.", "r²SCAN+rVV10 relaxation in a fixed cell, 6 runs (9 k-points, cell with vacuum): from 13 s (30 atoms, 5 steps) to 49 s (30 atoms, 11 steps) on 16 vCPUs (Intel Xeon), summing to 2.7 min.", "r²SCAN+rVV10 single point, 6 runs (16 k-points, cell with vacuum): from 8 s (30 atoms) to 38 s (40 atoms) on 16 vCPUs (Intel Xeon), summing to 2.2 min.", "r²SCAN+rVV10 single point, 6 runs: from 11 s (10 atoms, 4×4×4 k-mesh) to 25 s (30 atoms, 4 k-points, cell with vacuum) on 4 vCPUs (Intel Xeon), summing to 1.8 min.", "r²SCAN+rVV10 single point with band energies, 3 runs (40 atoms, 16 k-points, cell with vacuum): from 34 s (bands at 13 k-points) to 65 s (bands at 20 k-points) on 16 vCPUs (Intel Xeon), summing to 2.6 min.", "r²SCAN+rVV10 single point with band energies, 2 runs (10 atoms, bands at 1 k-point): 6 s (36 k-points) and 7 s (45 k-points) on 4 vCPUs (Intel Xeon).", "HSE06 single point with band energies (10 atoms, 45 k-points, bands at 1 k-point): 15 s on 16 vCPUs (AMD EPYC).", "HSE06 single point, 3 runs (30 atoms, 4 k-points, cell with vacuum): 18 to 27 s each on 16 vCPUs (Intel Xeon), summing to 67 s.", "Together these used 3.8 vCPU-hours.", "These runs were for 3 cuts of its faces together."]}}